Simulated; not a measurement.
{"material": "amorphous SiO₂/largely crystalline HfO₂ with an oxide layer of 50% Bi and 50% La", "family": "dipole layers between amorphous silica and largely crystalline hafnia", "design": {"dopant": "La", "codopant": "Bi", "share": 50}, "added_cations_1e14_per_cm2": {"Bi": 3.63, "La": 3.63}, "method": "Learned potentials made this structure. NEP89 quenched the two films, and PET-MAD relaxed them, and then, with every mass set to 25 u, melted the middle of the stack at 5000 K, held it at 3200 K for 4.5 ps, cooled it to 1400 K in 9 ps and then to 100 K, and relaxed it. r²SCAN at 500 eV (PAW, Γ point, dipole correction) then relaxed it for up to 12 steps, towards 0.12 eV/Å. Atoms tagged 0 stayed where the potentials put them, and those tagged 2 moved as one body. The undoped stacks' and crystalline oxides' values were calculated beforehand in the DFT code, with the same PAW files. A threshold shift is the vacuum step of a blank, which is the same stack with a layer of HfO₂, less this stack's.", "check_against_measurements": "This method missed its check: for six elements, differences between mean shifts were 0.32 V off, where 0.25 was allowed and predicting no change gives 0.44. That supports a large change's direction, and not its size. The other quantities are unchecked. No measured shift was compared for Bi.", "limits": "There is no silicon channel, gate metal or fixed charge, and the layer was put at the interface by hand. The potentials have no explicit long-range electrostatics. PET-MAD's energies favour large dipoles more than r²SCAN's do, so it probably exaggerates differences between layers. The slab's free faces can set its gap. The melt's height is fixed by an assumed volume for each oxide, which the added thickness mostly repeats.", "note": "This is one small glass. Its step scatters from glass to glass by 0.6 to 1.2 V, depending on the layer, so only the mean of many is a prediction. A state's shares are as the DFT code divides it among the atoms, and another division would give other shares.", "zero_of_the_shifts": "The blank only adds HfO₂ to HfO₂, which should shift nothing, yet its vacuum step lies 0.26 ± 0.05 V from that of the stack with no layer, for an unknown cause. So the zero of these shifts is unsure by about that much, and those from the blank were mostly more negative than the measured ones.", "threshold_shift_of_all_cells_V": {"mean": -0.727, "standard_error": 0.077, "cells": 128, "mean_from_the_stack_with_no_layer": -0.463}, "r2SCAN": {"vacuum_step_hafnia_less_silica_eV": 0.457, "slab_gap_eV": 3.221, "highest_filled_state_shares": {"O": 0.78, "Si": 0.0, "Hf": 0.03, "Bi": 0.16, "La": 0.02}, "lowest_empty_state_shares": {"O": 0.46, "Si": 0.05, "Hf": 0.02, "Bi": 0.43, "La": 0.04}, "threshold_shift_V": -2.152, "largest_force_left_eV_per_angstrom": 0.839, "dopants": {"Bi": {"effective_coordination_number": 3.35, "oxygen_bond_angstrom": 2.166, "share_of_its_oxygens_on_Si": 0.31, "share_of_its_oxygens_on_Hf": 0.62}, "La": {"effective_coordination_number": 5.94, "oxygen_bond_angstrom": 2.453, "share_of_its_oxygens_on_Si": 0.52, "share_of_its_oxygens_on_Hf": 0.43}}, "Si_O_Si_bridges": 42, "oxygens_on_one_Si": 11, "O_O_bonds": 0}, "structure_from_the_learned_potentials": {"cell_angstrom": [10.5, 10.5, 30.0], "elements": "O O O O O Si Si O O O O O O O Si O O Si O O O Si Si Si Si O O Si O O O Si O Si O O O O O O O Si O O O Si O Si O O Si Si O O Si O Si O O Si Si O O O Si O Si O O Si O Si O O O O Hf Hf O Hf Hf O O O O O O O O Hf O O Hf Hf O Hf O Hf Hf O O O Hf O Hf Hf O Hf O Hf O O O O Hf O Hf Hf O Hf O Hf O Hf O O O O O O O O O O O O O O O Hf Hf Hf O O O Bi O O La O Bi O La O O O O Bi La La O O O Bi", "tags": "00010000110000011110000101110100111110010010011010111110110100111001111021121221221111122221212221111121122211212212122211121112221211222121211211111111111111111111", "positions_angstrom": [[8.595, 2.858, 5.395], [7.49, 2.323, 7.706], [4.572, 2.184, 7.99], [4.524, 7.277, 11.472], [8.938, 7.068, 8.647], [7.246, 3.088, 6.297], [4.482, 1.883, 6.401], [7.182, 4.684, 6.579], [7.837, 3.211, 11.999], [2.951, 0.84, 9.697], [0.291, 10.341, 8.06], [3.583, 8.041, 5.944], [9.866, 8.601, 6.354], [5.073, 6.066, 6.508], [10.054, 2.414, 5.998], [10.013, 4.767, 11.903], [2.136, 5.918, 12.123], [4.064, 1.945, 9.462], [2.379, 1.322, 14.576], [5.875, 2.416, 5.717], [7.478, 7.368, 6.545], [3.532, 6.531, 6.548], [8.811, 2.454, 8.628], [5.539, 8.516, 11.172], [6.568, 6.095, 7.082], [8.86, 3.712, 9.63], [2.058, 8.955, 10.589], [4.684, 5.275, 14.262], [2.935, 6.519, 8.068], [3.552, 5.186, 10.083], [10.207, 0.818, 5.66], [3.209, 9.513, 6.531], [4.51, 4.967, 12.6], [0.693, 9.161, 11.58], [1.177, 10.435, 12.552], [3.738, 6.544, 14.627], [8.936, 1.131, 9.519], [2.65, 5.409, 5.734], [6.499, 6.269, 8.703], [4.63, 2.714, 10.645], [4.184, 0.282, 6.156], [2.167, 3.931, 6.275], [0.988, 5.457, 9.842], [8.343, 9.506, 8.172], [10.048, 2.59, 7.608], [7.653, 6.796, 9.704], [7.213, 3.023, 14.549], [9.527, 10.202, 9.07], [7.895, 5.715, 10.882], [0.786, 3.398, 5.572], [3.688, 5.903, 11.541], [2.294, 10.422, 13.752], [10.034, 9.521, 10.447], [4.696, 9.501, 10.193], [1.049, 4.865, 11.382], [2.064, 4.099, 7.909], [3.15, 9.691, 9.691], [6.305, 2.63, 17.113], [1.741, 9.798, 5.936], [8.651, 4.285, 11.127], [8.673, 8.107, 7.378], [3.147, 9.31, 8.134], [7.531, 8.019, 19.073], [5.923, 9.281, 12.562], [5.292, 0.086, 13.349], [3.262, 2.797, 5.87], [2.335, 5.307, 8.98], [6.95, 8.049, 10.501], [3.713, 0.056, 12.841], [7.364, 2.171, 13.192], [5.825, 1.545, 12.766], [0.245, 10.005, 6.47], [3.941, 2.721, 24.538], [5.108, 2.738, 20.908], [0.295, 7.969, 12.53], [1.5, 2.72, 24.598], [9.067, 0.912, 20.432], [2.649, 4.47, 24.173], [9.149, 7.969, 22.584], [3.627, 8.18, 20.457], [0.06, 6.219, 23.074], [9.19, 9.724, 24.534], [4.817, 6.207, 20.869], [2.154, 7.145, 19.855], [10.42, 1.198, 18.886], [2.118, 2.181, 17.617], [10.264, 9.654, 20.933], [9.189, 2.724, 24.537], [6.748, 2.722, 24.591], [2.648, 0.969, 24.172], [6.429, 0.972, 22.773], [7.702, 6.172, 20.714], [7.895, 4.471, 24.165], [3.771, 4.362, 20.445], [1.499, 9.718, 24.597], [0.062, 2.721, 23.068], [9.152, 0.978, 22.58], [1.072, 2.933, 19.214], [3.737, 0.924, 20.495], [5.077, 4.435, 18.959], [10.374, 2.799, 20.931], [9.424, 2.223, 16.401], [2.648, 7.968, 24.174], [1.585, 6.729, 16.814], [0.973, 6.235, 18.615], [5.31, 6.222, 23.064], [6.425, 4.472, 22.774], [7.896, 7.97, 24.166], [6.564, 6.554, 17.222], [6.419, 2.695, 19.191], [3.901, 0.972, 22.586], [9.841, 7.485, 18.522], [6.749, 6.222, 24.59], [3.942, 9.724, 24.544], [9.088, 7.984, 20.489], [3.9, 7.976, 22.587], [6.273, 6.197, 19.277], [7.898, 0.972, 24.164], [1.177, 0.97, 22.782], [0.064, 9.719, 23.067], [10.27, 6.217, 20.899], [8.95, 4.53, 20.434], [2.274, 4.651, 19.141], [5.311, 2.721, 23.065], [6.578, 9.464, 17.288], [10.242, 4.47, 18.757], [2.581, 2.572, 20.525], [1.175, 4.472, 22.787], [1.501, 6.219, 24.605], [3.944, 6.222, 24.541], [7.821, 9.76, 20.755], [6.749, 9.722, 24.592], [7.588, 0.936, 18.897], [5.101, 9.788, 20.962], [9.146, 4.477, 22.582], [3.897, 4.475, 22.584], [9.19, 6.221, 24.545], [7.89, 2.728, 20.621], [1.177, 7.966, 22.785], [6.402, 9.795, 19.327], [5.31, 9.722, 23.068], [8.357, 7.977, 17.124], [4.95, 1.015, 18.874], [6.426, 7.972, 22.775], [8.936, 6.464, 15.708], [0.39, 0.781, 16.825], [2.267, 9.147, 14.749], [8.153, 0.842, 13.568], [7.984, 4.19, 16.391], [9.275, 9.643, 16.641], [7.877, 6.966, 13.939], [1.709, 3.422, 11.518], [7.611, 0.681, 15.863], [6.224, 5.694, 14.56], [4.157, 3.853, 14.847], [4.953, 8.021, 18.923], [2.652, 9.882, 20.098], [1.6, 7.112, 14.71], [3.427, 2.673, 12.73], [4.096, 2.058, 16.456], [5.299, 0.174, 14.956], [7.118, 8.385, 15.196], [7.565, 4.497, 18.796], [5.243, 8.056, 16.41]]}, "structure_after_r2SCAN": {"cell_angstrom": [10.5, 10.5, 30.0], "elements": "O O O O O Si Si O O O O O O O Si O O Si O O O Si Si Si Si O O Si O O O Si O Si O O O O O O O Si O O O Si O Si O O Si Si O O Si O Si O O Si Si O O O Si O Si O O Si O Si O O O O Hf Hf O Hf Hf O O O O O O O O Hf O O Hf Hf O Hf O Hf Hf O O O Hf O Hf Hf O Hf O Hf O O O O Hf O Hf Hf O Hf O Hf O Hf O O O O O O O O O O O O O O O Hf Hf Hf O O O Bi O O La O Bi O La O O O O Bi La La O O O Bi", "tags": "00010000110000011110000101110100111110010010011010111110110100111001111021121221221111122221212221111121122211212212122211121112221211222121211211111111111111111111", "positions_angstrom": [[8.595, 2.858, 5.395], [7.49, 2.323, 7.706], [4.572, 2.184, 7.99], [4.533, 7.273, 11.392], [8.938, 7.068, 8.647], [7.246, 3.088, 6.297], [4.482, 1.883, 6.401], [7.182, 4.684, 6.579], [7.852, 3.213, 11.818], [2.954, 0.814, 9.706], [0.291, 10.341, 8.06], [3.583, 8.041, 5.944], [9.866, 8.601, 6.354], [5.073, 6.066, 6.508], [10.054, 2.414, 5.998], [10.071, 4.75, 11.892], [2.221, 5.877, 12.127], [4.068, 1.921, 9.466], [2.421, 1.325, 14.373], [5.875, 2.416, 5.717], [7.478, 7.368, 6.545], [3.532, 6.531, 6.548], [8.811, 2.454, 8.628], [5.565, 8.49, 11.132], [6.568, 6.095, 7.082], [8.929, 3.762, 9.555], [2.04, 8.884, 10.548], [5.069, 5.248, 14.151], [2.935, 6.519, 8.068], [3.573, 5.161, 10.048], [10.207, 0.818, 5.66], [3.209, 9.513, 6.531], [4.703, 4.964, 12.495], [0.684, 9.128, 11.53], [1.249, 10.299, 12.525], [4.106, 6.492, 14.567], [8.945, 1.134, 9.521], [2.65, 5.409, 5.734], [6.499, 6.269, 8.703], [4.677, 2.699, 10.617], [4.184, 0.282, 6.156], [2.167, 3.931, 6.275], [1.008, 5.468, 9.862], [8.343, 9.506, 8.172], [10.048, 2.59, 7.608], [7.662, 6.796, 9.688], [7.431, 2.882, 14.37], [9.527, 10.202, 9.07], [7.978, 5.744, 10.857], [0.786, 3.398, 5.572], [3.771, 5.862, 11.515], [2.441, 10.377, 13.648], [10.026, 9.502, 10.428], [4.711, 9.483, 10.165], [1.129, 4.829, 11.389], [2.064, 4.099, 7.909], [3.16, 9.666, 9.697], [6.87, 2.752, 16.928], [1.741, 9.798, 5.936], [8.719, 4.306, 11.062], [8.673, 8.107, 7.378], [3.147, 9.31, 8.134], [8.25, 8.162, 18.769], [6.007, 9.226, 12.504], [5.436, 0.063, 13.248], [3.262, 2.797, 5.87], [2.335, 5.307, 8.98], [6.982, 8.063, 10.448], [3.848, 0.07, 12.753], [7.505, 2.102, 12.975], [5.952, 1.501, 12.629], [0.245, 10.005, 6.47], [4.659, 2.874, 24.259], [5.732, 2.927, 20.621], [0.118, 7.936, 12.447], [2.217, 2.874, 24.32], [9.69, 1.04, 20.171], [3.366, 4.623, 23.894], [9.867, 8.123, 22.305], [4.408, 8.226, 20.234], [0.778, 6.372, 22.795], [9.907, 9.878, 24.256], [5.735, 6.338, 20.666], [3.273, 6.57, 20.057], [10.964, 1.362, 18.607], [2.713, 2.154, 17.36], [10.946, 9.814, 20.642], [9.907, 2.878, 24.258], [7.465, 2.875, 24.312], [3.365, 1.123, 23.893], [7.146, 1.126, 22.494], [8.49, 6.324, 20.415], [8.612, 4.625, 23.887], [4.371, 4.651, 20.132], [2.217, 9.872, 24.318], [0.78, 2.875, 22.789], [9.869, 1.131, 22.302], [1.732, 3.001, 18.95], [4.348, 1.017, 20.239], [5.735, 4.646, 18.699], [11.05, 2.939, 20.669], [9.911, 2.299, 16.033], [3.366, 8.122, 23.895], [2.429, 6.992, 16.988], [1.704, 6.279, 18.731], [6.028, 6.376, 22.785], [7.142, 4.626, 22.496], [8.613, 8.124, 23.887], [7.416, 6.623, 16.92], [7.049, 2.848, 18.998], [4.619, 1.126, 22.308], [10.602, 7.626, 18.291], [7.466, 6.376, 24.311], [4.659, 9.878, 24.265], [9.765, 8.157, 20.211], [4.617, 8.129, 22.308], [7.025, 6.332, 19.024], [8.616, 1.126, 23.885], [1.894, 1.124, 22.504], [0.781, 9.873, 22.789], [11.048, 6.387, 20.59], [9.628, 4.618, 20.176], [2.974, 4.595, 18.619], [6.028, 2.875, 22.786], [7.21, 9.513, 16.964], [10.946, 4.62, 18.573], [3.248, 2.704, 20.249], [1.892, 4.626, 22.508], [2.219, 6.373, 24.326], [4.662, 6.376, 24.262], [8.478, 9.866, 20.464], [7.467, 9.876, 24.313], [8.172, 1.072, 18.657], [5.791, 9.918, 20.676], [9.864, 4.631, 22.303], [4.615, 4.629, 22.305], [9.907, 6.374, 24.267], [8.544, 2.86, 20.398], [1.894, 8.119, 22.506], [7.051, 9.894, 19.011], [6.028, 9.876, 22.79], [9.138, 8.038, 16.869], [5.533, 1.12, 18.612], [7.144, 8.126, 22.496], [9.784, 6.618, 15.358], [0.932, 0.913, 16.537], [2.534, 9.127, 14.642], [8.382, 0.799, 13.179], [8.294, 4.333, 16.017], [9.914, 9.718, 16.295], [8.839, 7.152, 13.523], [1.781, 3.389, 11.502], [8.187, 0.712, 15.55], [6.586, 5.698, 14.444], [4.517, 3.811, 14.712], [5.674, 8.076, 18.668], [3.331, 9.862, 19.893], [2.079, 7.05, 14.993], [3.559, 2.703, 12.759], [4.736, 2.044, 16.364], [5.587, 0.121, 14.841], [7.913, 8.502, 14.813], [8.24, 4.575, 18.535], [6.074, 8.008, 15.919]]}, "run_times": ["melt and quench of 2 cells with the learned potential PET-MAD, 64 runs (164 atoms): 2,328 to 7,603 s each on 4 vCPUs (AMD EPYC, Intel Xeon).", "r²SCAN relaxation, 128 runs (164 atoms): 131 to 1,027 s each on 16 vCPUs (AMD EPYC, Intel Xeon).", "HSE06 single point, 4 runs (164 atoms): 417 to 1,067 s each on 16 vCPUs (AMD EPYC, Intel Xeon)."]}